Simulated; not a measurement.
{"formula": "Ge2VI6", "space_group": "C2/m", "property": "refractive index and optical absorption", "method": {"name": "r²SCAN+U+rVV10 by independent particles, moved to HSE06's gap, without excitons, local fields, phonons or spin–orbit coupling", "program": "dft", "known_error": "We have no test on magnets, and in our tests on 54 other crystals with direct gaps over 1.2 eV, it missed the refractive index measured below the gap by 3% on average."}, "notes": ["In a magnet one shift for all transitions is crude, and those within an ion's own shell, which colour many such crystals, are missing. Local fields would lower the index and the absorption most for light polarised perpendicular to its layers. In our tests on four layered semiconductors, that index less the one within the layers was 0.2 to 0.6 too high, so a large birefringence may be half the real one, and a small one many times too small or of the wrong sign. If p, d or f levels of I form a band edge, spin–orbit coupling mixes them, which can brighten a weak or forbidden transition, though not one that parity forbids, and can shrink the spread between polarisations.", "Spin–orbit coupling, which is left out, narrows the band gap by an estimated 0.06 eV, and may move the onsets by as much.", "The onsets share the error of HSE06's gap. In our tests on 44 magnetic insulators of 3d metals, HSE06 missed the measured gap, mostly an edge of absorption, by 0.7 eV on average, and was usually too wide.", "Coordinates of k are in the reciprocal axes of the conventional cell.", "The remaining notes are on the crystal's structure and ground state.", "In our tests on five chlorides and bromides, the gap in r²SCAN with a U was up to 1.5 eV too narrow.", "r²SCAN+U+rVV10 can choose the wrong magnetic order, or give one to a crystal that really has none."], "caution": "The crystal's structure or ground state is in some doubt; see the notes after the results.", "values": {"refractive_index_at_long_wavelengths": 2.57, "electronic_permittivity": 6.61, "refractive_index_at_589_nm": 2.8, "refractive_index_at_589_nm_by_polarisation": {"at 37° from a": 2.68, "along b": 2.86, "at 51° from c": 2.87}, "birefringence_at_long_wavelengths": 0.126, "birefringence_at_589_nm": 0.188, "abbe_number": null, "onset_of_direct_absorption_at_1_per_μm_eV": 2.78, "onset_above_band_gap_eV": 0.22, "onset_of_direct_absorption_at_10_per_μm_eV": 3.21, "direct_absorption_at_589_nm_per_μm": 0, "efficiency_of_an_ideal_solar_cell_0.5_μm_thick_by_direct_absorption_percent": 7.8}, "structure": {"cell": {"a": 18.279, "b": 4.175, "c": 8.442, "beta": 103.68}, "sites": [["Ge", "4i", 0.333, 0, 0.6659], ["V", "2a", 0, 0, 0], ["I", "4i", 0.1618, 0, 0.0778], ["I", "4i", 0.1638, 0, 0.5859], ["I", "4i", 0.5006, 0, 0.7649]], "relaxed_in": "r²SCAN+U+rVV10 (U = 1 eV on V)", "starting_structure": "a calculated one from the Alexandria database"}, "ground_state": {"method": "r²SCAN+U+rVV10", "program": "dft", "energy_above_hull_meV_per_atom": 5, "magnetic_order": "ferromagnetic", "kind_of_order_is_decided_in_this_method": false}, "notes_on_the_results": {"notes": ["Every transition is moved up by 0.48 eV, which makes the least direct gap 2.56 eV, as in HSE06. That is also its band gap.", "The transition across r²SCAN+U+rVV10's least direct gap, at the zone-boundary point k = (1, 0, −0.5), is weak: its Kane energy 2|p|²/m is 0.33 eV, as a mean over polarisations. The first transition at that point whose mean Kane energy is 1 eV or more lies 0.50 eV higher.", "Some polarisation reaches 1 per μm at 2.70 eV, and at 2.86 eV all of them do, a spread of 0.16 eV. The first polarisation lies at 25° from a and the last along b, 90° apart.", "Up to 10 eV, the mean ε₂, smoothed by 0.1 eV, has peaks of 15 at 5.0 eV and 4.9 at 9.0 eV.", "The mean index rises by 0.2392 from 656 to 486 nm, for an Abbe number of 7.5, which doesn't count, since the crystal absorbs at or near those wavelengths.", "Sunlight (AM1.5G) offers 5.5 mA/cm² above the band gap of 2.56 eV, of which a film 500 nm thick on a mirror, with no reflection at its front, absorbs 3.8. With only the radiative loss of a perfect absorber with that gap, a film's efficiency would be 7.8%.", "The remaining notes are on the crystal's structure and ground state.", "The magnetic order is undecided, since the lowest states are too close to rank with confidence.", "The gap depends on the order: in r²SCAN+U+rVV10 and on the same k-points, another state, with opposed spins and no net moment, has a gap that is 0.18 eV wider."]}, "run_times": {"this_property": ["HSE06 single point with band energies (9 atoms, 30 k-points, bands at 7 k-points, spin-polarised): 81 s on 16 vCPUs (Intel Xeon).", "PBEsol+U single point (9 atoms, 10 k-points, spin-polarised): 9 s on 4 vCPUs (Intel Xeon).", "HSE06 single point (9 atoms, 30 k-points, spin-polarised): 29 s on 16 vCPUs (Intel Xeon).", "r²SCAN+U+rVV10 single point with independent-particle optics (9 atoms, 150 k-points, 132 bands, k·p interpolation between the k-points, spin-polarised): 55 s on 16 vCPUs (AMD EPYC).", "r²SCAN+U+rVV10 single point with independent-particle optics (9 atoms, 150 k-points, 1 k-point for the optics, 24 empty bands, spin-polarised): 59 s on 16 vCPUs (Intel Xeon).", "Together these used 60 vCPU-minutes."]}}